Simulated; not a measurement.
{"formula": "K4RuO5", "space_group": "C2", "property": "orbital make-up of the electronic states", "method": {"name": "r²SCAN, with Löwdin's projections of the states", "program": "our DFT code", "known_error": "In our tests on 61 crystals, our DFT code and VASP agreed within 0.05 eV on a centre and 1 point on a share nine times in ten, but another choice of orbitals often changes a share by 10 to 60% of itself, and typically moves a centre by 0.1 eV, or by 0.3 for an early metal's d and 0.7 for a metal's p."}, "notes": ["Our DFT code projects the states on free atoms' orbitals, made orthogonal by Löwdin's method, and our own script averages over energy, so counts and shares are approximate.", "A shell's centre is the mean energy of the middle 80% of its filled states, over all its element's atoms, and its marks are the means around their 10% and 90% points. Its count includes its share of the bonds, so a formally empty shell has one too.", "What a shell has below the lowest energy that is counted, as in the 2s bands of N, O and F, is left out, so its count can be short.", "Energies are from the valence-band top, and states are counted down to −12 eV, or −17 for K 3p. A shell may have gaps between its marks, so its centre is a mean and needn't be a level. Weight in a distant band can pull a mark far out, and the centre too.", "The shares of the highest filled and the lowest empty state are means over any states that are degenerate with them. Those within 0.3 eV can differ, since a flatter band nearby can outweigh that state.", "The rest of the states lies in shells that aren't named, such as most elements' outer s, or in no orbital, as between the atoms. Most metals' empty p shells aren't projected on, so their neighbours' counts and shares take in part of that weight.", "The remaining notes are on the crystal's structure and ground state.", "r²SCAN can choose the wrong magnetic order, or give one to a crystal that really has none."], "caution": "The crystal's structure or ground state is in some doubt; see the notes after the results.", "structure": {"cell": {"a": 11.13, "b": 5.617, "c": 7.562, "beta": 130.65}, "sites": [["K", "4c", 0.1199, 0, 0.8308], ["K", "4c", 0.1958, 0.5366, 0.6034], ["Ru", "2a", 0, 0.4814, 0], ["O", "2a", 0, 0.1629, 0], ["O", "4c", 0.0731, 0.4926, 0.824], ["O", "4c", 0.1847, 0.6179, 0.2458]], "relaxed_in": "r²SCAN", "starting_structure": "a calculated one from the Alexandria database"}, "values": {"filled_shells": {"K 3p": {"electrons_per_atom": 5.9, "centre_eV": -13.31, "lower_mark_eV": -13.6, "upper_mark_eV": -13.1}, "Ru 4d": {"electrons_per_atom": 5.4, "centre_eV": -5.03, "lower_mark_eV": -6.1, "upper_mark_eV": -0.6}, "O 2p": {"electrons_per_atom": 5.0, "centre_eV": -2.68, "lower_mark_eV": -5.5, "upper_mark_eV": -0.8}}, "shares_within_0.3_eV_of_the_valence_band_top_percent": {"O 2p": 58, "Ru 4d": 36, "the rest": 6}, "shares_within_0.3_eV_of_the_conduction_band_bottom_percent": {"Ru 4d": 50, "O 2p": 43, "the rest": 8}, "shares_of_the_highest_filled_state_percent": {"O 2p": 58, "Ru 4d": 37, "the rest": 6}, "shares_of_the_lowest_empty_state_percent": {"Ru 4d": 52, "O 2p": 39, "the rest": 10}}, "ground_state": {"method": "r²SCAN", "program": "our DFT code", "energy_above_hull_meV_per_atom": 25, "magnetic_order": "antiferromagnetic"}, "notes_on_the_results": {"notes": ["The highest energy at which K 3p holds most of the states is −13.00 eV, and the next band begins 6.70 eV above that.", "The remaining notes are on the crystal's structure and ground state.", "The crystal's relaxation began in space group I4 with 10 atoms in the primitive cell, and didn't keep that symmetry.", "The crystal lies 25 meV per atom above another structure of this formula, one built by analogy with a form of K₄MoO₅, in space group P-1.", "Without a U, the gap in r²SCAN of a compound with moments on an open d shell can be several times too narrow.", "The ground state leaves out spin–orbit coupling, which is strong on Ru, and can change or remove the moments, and with them the order and any gap."]}, "run_times": {"this_property": ["Our DFT code, r²SCAN single point with density of states (20 atoms, 75 k-points, 605-point k-mesh for the density of states, spin-polarised): 3.2 min on 16 vCPUs (Intel Xeon)."]}}